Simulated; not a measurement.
{"formula": "ScNi2Cu4", "space_group": "I4/mmm", "property": "relaxed structure and formation energy", "method": {"name": "r²SCAN", "program": "dft", "known_error": "On alloys and other crystals with few anions or none in our tests, it missed measured formation enthalpies by 0.05 eV per atom and volumes by 1.5% on average. Its competing phases and elements may have used any of our builds. Put on one zero, their energies agreed within 0.13 meV per atom in nine of ten, but about one magnetic run in fifty ended in another state."}, "notes": ["A learned potential took the relaxation's first steps, and DFT finished it. No distortion of lower symmetry was looked for, except any that an order of spins or orbitals brings, so the crystal may be unstable against one.", "The hull is built from a list of measured and predicted phases of these elements, in the same method. Most of those were relaxed by a learned potential and then loosely by DFT, which in a few left the potential's cell as it was.", "In our tests the cohesive energies of 22 transition metals missed by 0.4 eV per atom on average, and a compound carries its elements' errors in proportion.", "The states at the Fermi level are averaged over about 0.1 eV.", "The formation energy is relative to hcp Sc (ferromagnetic in r²SCAN, unlike the real metal; the moments lower that metal by about 40 meV per Sc atom), ferromagnetic fcc Ni and fcc Cu.", "Our list of phases has no other structure of this formula, so none was compared."], "structure": {"cell": {"a": 6.1, "c": 4.72}, "sites": [["Sc", "2a", 0, 0, 0], ["Ni", "4d", 0, 0.5, 0.25], ["Cu", "8h", 0.3039, 0.3039, 0]], "relaxed_in": "r²SCAN", "before_relaxation": {"source": "a calculated one from the Alexandria database", "space_group": "I4/mmm", "cell": {"a": 6.173, "c": 4.776}, "sites": [["Sc", "2a", 0, 0, 0], ["Ni", "4d", 0, 0.5, 0.25], ["Cu", "8h", 0.3035, 0.3035, 0]]}}, "values": {"formation_energy_eV_per_atom": -0.129, "energy_above_hull_meV_per_atom": 81, "cohesive_energy_eV_per_atom": 4.26, "band_gap_eV": 0.0, "states_at_fermi_level_per_eV_per_atom": 0.49, "unenhanced_sommerfeld_coefficient_mJ_per_K2_per_mol_of_atoms": 1.16, "density_g_per_cm3": 7.88, "volume_Å3_per_atom": 12.55, "magnetic_order": "none", "dimensions_of_bonding": 3, "is_polar": false, "nearest_neighbours_Å": {"Ni–Ni": 2.36, "Cu–Cu": 2.39, "Sc–Cu": 2.62}, "neighbours": {"Sc": "12 Cu (4 at 2.62 and 8 at 2.90 Å)", "Ni": "2 Ni at 2.36 Å and 8 Cu at 2.50 Å", "Cu": "4 Cu (2 at 2.39 and 2 at 2.54 Å), 4 Ni at 2.50 Å and 3 Sc (1 at 2.62 and 2 at 2.90 Å)"}, "shortest_distances_of_other_pairs_Å": {"Sc–Ni": 3.27}, "lowest_mixture_of_other_formulas": [{"formula": "Cu", "share_of_atoms": 0.388}, {"formula": "Sc2Ni3Cu4", "space_group": "Fmmm", "share_of_atoms": 0.367, "formation_energy_eV_per_atom": -0.309, "structure_is_from": "Alexandria"}, {"formula": "Sc3Ni8Cu", "space_group": "R3m", "share_of_atoms": 0.245, "formation_energy_eV_per_atom": -0.396, "structure_is_from": "OQMD"}], "energy_above_that_mixture_meV_per_atom": 81}, "notes_on_the_results": {"notes": ["No lower state came from starting with parallel or opposed spins."]}, "run_times": {"relaxation_and_ground_state": ["The learned potential PET-OMat, first guess at the structure, which DFT may not use (7 atoms): 7 s on 4 vCPUs (Intel Xeon).", "r²SCAN single point, 10 runs: from 8 s (7 atoms, 360 k-points, light settings) to 36 s (14 atoms, 180 k-points, spin-polarised, light settings) on 4 vCPUs (AMD EPYC), summing to 2.9 min.", "r²SCAN single point (14 atoms, 180 k-points, spin-polarised, light settings): 10 s on 16 vCPUs (AMD EPYC).", "r²SCAN relaxation (7 atoms, 8×8×8 k-mesh, 6 steps): 17 s on 4 vCPUs (AMD EPYC).", "r²SCAN relaxation (7 atoms, 11×11×11 k-mesh, 4 steps): 10 s on 16 vCPUs (AMD EPYC).", "r²SCAN single point with band energies (7 atoms, 500 k-points, bands at 248 k-points): 19 s on 4 vCPUs (AMD EPYC).", "Together these used 20 vCPU-minutes."]}}